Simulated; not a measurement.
{"formula": "AlMo4Te4Se4", "space_group": "F-43m", "property": "band gap and magnetic moments under pressure", "method": {"name": "r²SCAN, from cells of slightly less and more volume with the shape and atoms relaxed, at 0 K", "program": "dft", "known_error": "In our tests of r²SCAN on nine mostly stiff crystals without moments, the gap's dE/d ln V was on average 1.0 eV from the measured one and its dE/dP 7 meV per GPa, though a soft crystal's error per GPa can be many times that, and those tests say nothing of a magnet's slopes."}, "notes": ["The slopes leave out spin–orbit coupling, which can change them.", "The remaining notes are on the crystal's structure and ground state.", "r²SCAN can choose the wrong magnetic order, or give one to a crystal that really has none."], "caution": "Some of these results are doubtful; see the notes after them.", "values": {"gap_slope_with_pressure_meV_per_GPa": -17.5, "gap_slope_with_log_volume_eV": 1.13, "least_direct_gap_slope_with_log_volume_eV": 0.73, "log_moment_slope_with_log_volume": 0.6, "hydrostatic_bulk_modulus_GPa": 64.6}, "structure": {"cell": {"a": 10.758}, "sites": [["Al", "4a", 0, 0, 0], ["Mo", "16e", 0.4051, 0.4051, 0.4051], ["Te", "16e", 0.137, 0.137, 0.137], ["Se", "16e", 0.6301, 0.6301, 0.6301]], "relaxed_in": "r²SCAN", "starting_structure": "a calculated one, made by putting other elements into a structure from the Materials Project or the Crystallography Open Database and relaxing it with the learned potential PET-OMat"}, "ground_state": {"method": "r²SCAN", "program": "dft", "energy_above_hull_meV_per_atom": 6, "band_gap_eV": 0.35, "band_gap_with_spin_orbit_eV": 0.28, "magnetic_order": "ferromagnetic", "kind_of_order_is_decided_in_this_method": false}, "notes_on_the_results": {"notes": ["With 1% less and more volume (steps of 0.01 in ln V), and the shape and atoms relaxed, in the same magnetic order, the pressure changes by +0.66 and −0.63 GPa, which is a bulk modulus of 64.6 GPa.", "The r²SCAN gap changes by −12 meV when squeezed and by +11 meV when stretched, so dE/d ln V is 1.13 eV and dE/dP is −17.5 meV per GPa.", "The least direct gap changes by −8 meV when squeezed and by +7 meV when stretched, so its dE/d ln V is 0.73 eV and its dE/dP is −11.3 meV per GPa.", "The integral of the spin density's size, which is 0.11 μB per atom, changes by −0.61% when squeezed and by +0.59% when stretched, so d ln m/d ln V is 0.60. The net moment doesn't change.", "Its elastic constants didn't settle whether the structure is mechanically stable, and these results are for it with its symmetry kept.", "A slope of under 1 eV in the volume is within the method's error, so even its sign is unsure.", "The remaining notes are on the crystal's structure and ground state.", "The magnetic order is undecided, since the lowest states are too close to rank with confidence.", "A distortion to a lower symmetry strains the crystal by up to 0.9% and shifts atoms by up to 0.05 Å, which is averaged out in the structure that is given.", "In r²SCAN, a gap as narrow as this crystal's is often half the real one, or less."]}, "run_times": {"this_property": ["r²SCAN relaxation in a fixed cell, 6 runs (13 atoms, 5×5×5 k-mesh, spin-polarised): from 22 s (1 step) to 2.0 min (6 steps) on 16 vCPUs, summing to 5.7 min.", "r²SCAN single point with band energies, 3 runs (13 atoms, 5×5×5 k-mesh, bands at 22 k-points, spin-polarised): 18 to 39 s each on 16 vCPUs (AMD EPYC), summing to 78 s.", "Together these used 1.9 vCPU-hours."]}}